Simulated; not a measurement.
{"formula": "Zr8C5N3", "space_group": "R-3m", "property": "vacancy", "of": {"defect": "C vacancy", "site": ["C", "3a", 0, 0, 0], "charge": 0}, "method": {"name": "r²SCAN supercell, relaxed in a fixed cell", "program": "dft", "known_error": "In 25 pure metals the vacancy's energy was 0.3 eV from the measured one on average and up to 1.1 eV off; no alloy or metallic compound was checked, and of magnetic compounds only two oxides, whose O vacancies were 0.3 and 0.9 eV too high."}, "notes": ["It is in a supercell of 64 atoms that repeats every 9.3 Å.", "In the compound the chemical potential of C is at most its element's, and wherever it is lower, the vacancy costs less by as much.", "An element's sites are numbered in the order in which the structure lists them."], "structure": {"cell": {"a": 6.599, "c": 16.167}, "sites": [["Zr", "6c", 0, 0, 0.2489], ["Zr", "18h", 0.1663, 0.8337, 0.0837], ["C", "3a", 0, 0, 0], ["C", "3b", 0, 0, 0.5], ["C", "9d", 0.5, 0, 0.5], ["N", "9e", 0.5, 0, 0]], "relaxed_in": "r²SCAN", "starting_structure": "a guess, made by putting other elements into another crystal's structure, and relaxing or resizing it with learned potentials"}, "values": {"formation_energy_with_its_atom_put_in_its_element_eV": 1.44, "the_same_with_no_atom_moved_eV": 2.01, "element_as": "graphite (space group P6_3/mmc)", "change_of_net_moment_muB": 0.0}, "ground_state": {"method": "r²SCAN", "program": "dft", "energy_above_hull_meV_per_atom": 6, "magnetic_order": "none"}, "notes_on_the_results": {"notes": ["Of the sites that DFT relaxed, the cheapest is C1. The energy with no atom moved is rough, since it adds the gain by relaxing as found on the relaxation's coarser k-points.", "Relaxing moves the nearest atoms: 6 Zr by 0.09 Å outwards.", "The final run's finer k-points lowered the vacancy's energy by 0.11 eV, which is included. A learned potential (PET-OMat) gave DFT its first guesses, and found no other low minimum by pushing the atoms around this vacancy. Also relaxed: C2, at the same energy (its largest move is Zr's 0.10 Å); C3, 0.38 eV higher (its largest move is Zr's 0.12 Å). Part of that comparison is only on the relaxation's coarser k-points."]}, "run_times": {"this_property": ["The learned potential PET-OMat, relaxations of a supercell with a vacancy (63 atoms, 3 defect positions): 23 s on 16 vCPUs (Intel Xeon).", "r²SCAN relaxation in a fixed cell, 4 runs (3×3×3 k-mesh): from 15 s (64 atoms, 4 steps) to 26 s (63 atoms, 5 steps) on 16 vCPUs, summing to 82 s.", "r²SCAN single point, 12 runs: from 10 s (63 atoms, 3×3×3 k-mesh) to 85 s (63 atoms, 196 k-points) on 16 vCPUs, summing to 6.8 min.", "r²SCAN single point (16 atoms, 108 k-points): 16 s on 4 vCPUs (Intel Xeon).", "Together these used 2.3 vCPU-hours.", "Its runs, timed or not, include those on the perfect crystal, but not any shared ones behind its element's energy."]}}